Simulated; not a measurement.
{"formula": "KLi2BO3", "space_group": "Pnma", "property": "band gap under pressure", "method": {"name": "r²SCAN, from cells of slightly less and more volume with the shape and atoms relaxed, at 0 K", "program": "dft", "known_error": "In our tests of r²SCAN on nine mostly stiff crystals without moments, the gap's dE/d ln V was on average 1.0 eV from the measured one and its dE/dP 7 meV per GPa, though a soft crystal's error per GPa can be many times that."}, "notes": ["The remaining notes are on the crystal's structure and ground state.", "The gap in r²SCAN is typically 20 to 30% too narrow, by our tests."], "structure": {"cell": {"a": 7.924, "b": 6.382, "c": 6.433}, "sites": [["K", "4c", 0.0061, 0.25, 0.1042], ["Li", "8d", 0.1402, 0.0398, 0.5344], ["B", "4c", 0.3454, 0.25, 0.8292], ["O", "4c", 0.4621, 0.25, 0.9924], ["O", "8d", 0.2111, 0.5597, 0.2571]], "relaxed_in": "r²SCAN", "starting_structure": "a measured one from the Crystallography Open Database"}, "values": {"gap_slope_with_pressure_meV_per_GPa": 105, "gap_slope_with_log_volume_eV": -5.32, "least_direct_gap_slope_with_log_volume_eV": -5.31, "hydrostatic_bulk_modulus_GPa": 50.7}, "ground_state": {"method": "r²SCAN", "program": "dft", "energy_above_hull_meV_per_atom": 0, "band_gap_eV": 4.91, "magnetic_order": "none"}, "notes_on_the_results": {"notes": ["With 2% less and more volume (steps of 0.02 in ln V), and the shape and atoms relaxed, the pressure changes by +1.06 and −0.96 GPa, which is a bulk modulus of 50.7 GPa. Each 1% of volume changes a by 0.47%, b by 0.44% and c by 0.09%.", "The r²SCAN gap changes by +106 meV when squeezed and by −107 meV when stretched, so dE/d ln V is −5.32 eV and dE/dP is 104.9 meV per GPa.", "The gap stays direct, so the least direct gap has nearly the same slope."]}, "run_times": {"this_property": ["r²SCAN relaxation in a fixed cell, 8 runs (28 atoms, 120 k-points): from 12 s (2 steps) to 31 s (5 steps) on 16 vCPUs (AMD EPYC), summing to 2.5 min.", "r²SCAN single point with band energies, 3 runs (28 atoms, 36 k-points, bands at 49 k-points): 9 to 13 s each on 16 vCPUs (AMD EPYC), summing to 34 s.", "Together these used 50 vCPU-minutes."]}}